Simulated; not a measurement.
{"formula": "Fe4InSb12", "space_group": "Im-3", "property": "altermagnetism and spin splitting", "method": {"name": "r²SCAN", "program": "dft", "known_error": "Its classing of a given order agreed with a second analysis for all 137 antiferromagnets in our tests, so it is as sure as the calculated order and structure."}, "notes": ["In the calculated order, spins are opposed in all of the Fe–Fe pairs at 4.62 Å and in none at 6.54 Å. The real crystal's pattern can be another.", "The values leave out spin–orbit coupling.", "The remaining notes are on the crystal's structure and ground state.", "r²SCAN puts the magnetic metals Cr, Fe and Co too low in energy beside many of their compounds, so one that has been made can seem unstable, most of all where that element is among its competing phases.", "r²SCAN can give a metal moments that are too large, or that the real one lacks, and can choose the wrong order."], "structure": {"cell": {"a": 9.246}, "sites": [["Fe", "8c", 0.25, 0.25, 0.25], ["In", "2a", 0, 0, 0], ["Sb", "24g", 0, 0.1583, 0.3383]], "relaxed_in": "r²SCAN", "starting_structure": "a calculated one from the Alexandria database"}, "values": {"is_altermagnet": false, "largest_spin_moment_within_a_sphere_μB": 1.71, "best_other_order_less_best_altermagnet_meV_per_magnetic_atom": -17}, "ground_state": {"method": "r²SCAN", "program": "dft", "energy_above_hull_meV_per_atom": 78, "magnetic_order": "antiferromagnetic"}, "notes_on_the_results": {"notes": ["It isn't an altermagnet, since a translation takes one spin's atoms to the other's, which makes the two spins' bands the same at every k-point. Of the orders that were searched, the best altermagnet lies 17 meV per Fe higher. That compares the best order of each sort on the structure and k-points of the search's rougher runs, and so leaves out what each gains by relaxing."]}}